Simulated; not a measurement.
{"material": "amorphous SiO₂/largely crystalline HfO₂ with an oxide layer of 75% Ra and 25% Y", "family": "dipole layers between amorphous silica and largely crystalline hafnia", "design": {"dopant": "Ra", "codopant": "Y", "share": 25}, "added_cations_1e14_per_cm2": {"Ra": 5.44, "Y": 1.81}, "method": "Learned potentials made this structure. NEP89 quenched the two films, and PET-MAD relaxed them, and then, with every mass set to 25 u, melted the middle of the stack at 5000 K, held it at 3200 K for 4.5 ps, cooled it to 1400 K in 9 ps and then to 100 K, and relaxed it. r²SCAN at 500 eV (PAW, Γ point, dipole correction) then relaxed it for up to 12 steps, towards 0.12 eV/Å. Atoms tagged 0 stayed where the potentials put them, and those tagged 2 moved as one body. The undoped stacks' and crystalline oxides' values were calculated beforehand in the DFT code, with the same PAW files. A threshold shift is the vacuum step of a blank, which is the same stack with a layer of HfO₂, less this stack's.", "check_against_measurements": "This method missed its check: for six elements, differences between mean shifts were 0.32 V off, where 0.25 was allowed and predicting no change gives 0.44. That supports a large change's direction, and not its size. The other quantities are unchecked. No measured shift was compared for Ra. Measured with Y alone, in other stacks: −0.14 V for 0.1 nm of its oxide, and −0.22 V for 0.7 nm (Zheng et al., IEEE Transactions on Electron Devices, 2022).", "limits": "There is no silicon channel, gate metal or fixed charge, and the layer was put at the interface by hand. The potentials have no explicit long-range electrostatics. PET-MAD's energies favour large dipoles more than r²SCAN's do, so it probably exaggerates differences between layers. The slab's free faces can set its gap. The melt's height is fixed by an assumed volume for each oxide, which the added thickness mostly repeats.", "note": "This is one small glass. Its step scatters from glass to glass by 0.6 to 1.2 V, depending on the layer, so only the mean of many is a prediction. A state's shares are as the DFT code divides it among the atoms, and another division would give other shares.", "zero_of_the_shifts": "The blank only adds HfO₂ to HfO₂, which should shift nothing, yet its vacuum step lies 0.26 ± 0.05 V from that of the stack with no layer, for an unknown cause. So the zero of these shifts is unsure by about that much, and those from the blank were mostly more negative than the measured ones.", "threshold_shift_of_all_cells_V": {"mean": -0.952, "standard_error": 0.089, "cells": 128, "mean_from_the_stack_with_no_layer": -0.687}, "r2SCAN": {"vacuum_step_hafnia_less_silica_eV": 0.818, "slab_gap_eV": 3.032, "highest_filled_state_shares": {"Si": 0.0, "O": 0.95, "Hf": 0.05, "Ra": 0.0, "Y": 0.0}, "lowest_empty_state_shares": {"Si": 0.21, "O": 0.63, "Hf": 0.0, "Ra": 0.0, "Y": 0.16}, "threshold_shift_V": -2.67, "largest_force_left_eV_per_angstrom": 0.124, "dopants": {"Ra": {"effective_coordination_number": 5.98, "oxygen_bond_angstrom": 2.806, "share_of_its_oxygens_on_Si": 0.16, "share_of_its_oxygens_on_Hf": 0.87}, "Y": {"effective_coordination_number": 4.04, "oxygen_bond_angstrom": 2.182, "share_of_its_oxygens_on_Si": 0.88, "share_of_its_oxygens_on_Hf": 0.38}}, "Si_O_Si_bridges": 44, "oxygens_on_one_Si": 9, "O_O_bonds": 0}, "structure_from_the_learned_potentials": {"cell_angstrom": [10.5, 10.5, 30.0], "elements": "Si Si Si O O O O O Si O O O O O O O O O Si O Si O O O Si O O O O O Si O Si O O Si Si O Si Si Si O O O Si O O O Si O O Si O Si Si O O O O O O O O Si O O O Si Si O Si Si Hf O O Hf Hf O Hf O O O O O O Hf O Hf O Hf Hf O O Hf Hf O O O O Hf O O Hf O O O O Hf Hf Hf O Hf O O O O O Hf O O O O O Hf O Hf Hf O Hf O O O Hf O Hf O O O O O Hf O O O O O Ra Ra Y O Ra O O O Ra O Ra O Ra Y O", "tags": "10100011001001011011010010101011010110001111011001101101000110010101100012212221222112122222121212221112112111221111212111212122111122222121112111111111111111111", "positions_angstrom": [[4.756, 8.774, 11.236], [5.356, 6.507, 6.04], [5.162, 2.621, 9.143], [4.18, 5.397, 5.879], [1.628, 4.806, 5.808], [1.114, 8.47, 7.974], [4.951, 4.254, 9.195], [8.753, 9.276, 14.235], [8.049, 5.33, 6.252], [6.78, 2.412, 8.705], [10.033, 1.312, 13.172], [6.089, 2.103, 6.188], [2.906, 4.525, 8.104], [7.583, 7.11, 13.14], [0.042, 10.028, 6.176], [9.324, 3.501, 11.913], [5.124, 8.072, 12.625], [6.75, 5.894, 5.447], [3.603, 5.357, 9.264], [5.155, 1.561, 13.285], [1.043, 8.726, 6.382], [5.534, 8.098, 9.957], [2.514, 9.02, 5.823], [9.442, 9.755, 8.508], [0.545, 1.669, 9.687], [4.476, 9.098, 7.726], [5.5, 10.28, 11.354], [7.927, 3.803, 6.761], [1.491, 9.407, 12.858], [8.487, 1.21, 6.957], [10.214, 4.293, 10.798], [1.702, 0.818, 10.341], [0.017, 8.71, 9.132], [0.683, 5.354, 11.463], [3.513, 2.834, 6.167], [1.963, 9.96, 11.35], [9.165, 1.896, 11.985], [0.571, 7.324, 5.722], [4.574, 1.642, 6.54], [4.758, 7.742, 8.56], [8.738, 8.257, 12.921], [9.588, 1.28, 10.458], [4.856, 2.136, 10.642], [7.634, 1.385, 11.967], [0.358, 5.767, 6.161], [0.657, 3.243, 9.979], [0.689, 9.157, 10.495], [5.62, 6.753, 7.623], [9.351, 6.058, 8.687], [3.178, 5.382, 10.802], [9.104, 4.929, 9.802], [4.083, 9.208, 6.146], [5.493, 6.069, 14.385], [2.183, 5.396, 12.14], [9.804, 0.37, 7.38], [9.571, 7.447, 9.451], [4.896, 7.964, 5.421], [0.142, 5.61, 7.782], [4.504, 1.344, 8.144], [3.101, 0.586, 12.184], [2.513, 4.258, 13.172], [0.369, 1.413, 8.084], [4.37, 0.25, 5.722], [6.093, 7.395, 13.786], [9.456, 5.36, 5.426], [2.222, 6.873, 12.856], [3.315, 7.041, 8.727], [1.095, 7.928, 13.464], [4.558, 1.131, 11.864], [8.207, 6.273, 7.573], [3.06, 4.377, 6.48], [7.349, 2.369, 7.169], [0.508, 3.126, 17.546], [9.917, 5.197, 24.523], [6.42, 8.004, 24.578], [4.157, 3.098, 18.163], [1.171, 9.155, 24.147], [9.919, 10.447, 24.524], [8.168, 3.905, 24.152], [4.262, 6.706, 18.768], [1.169, 7.686, 22.756], [1.167, 5.161, 22.565], [2.918, 5.198, 24.518], [1.214, 6.408, 18.764], [0.94, 0.221, 15.642], [2.919, 1.322, 23.048], [7.544, 1.286, 15.125], [8.171, 9.154, 24.151], [6.416, 2.755, 24.579], [6.418, 1.318, 23.054], [1.168, 3.906, 24.146], [8.166, 2.434, 22.765], [0.618, 3.27, 19.722], [2.92, 6.572, 23.048], [1.169, 5.17, 20.374], [4.677, 10.411, 22.566], [6.614, 9.735, 19.713], [2.92, 8.008, 24.574], [4.674, 5.162, 22.567], [4.669, 3.905, 24.149], [2.774, 6.488, 20.926], [4.134, 9.038, 19.899], [1.059, 1.158, 20.14], [8.169, 7.684, 22.762], [0.306, 1.062, 18.248], [3.056, 4.243, 19.594], [8.168, 5.158, 22.568], [4.865, 0.423, 20.41], [0.681, 9.697, 17.312], [8.195, 8.279, 16.188], [4.671, 7.686, 22.76], [9.917, 1.319, 23.051], [6.385, 1.523, 20.969], [9.819, 1.124, 20.948], [2.984, 1.233, 20.857], [10.008, 6.195, 20.919], [8.168, 10.409, 22.569], [9.608, 0.823, 15.103], [6.418, 5.196, 24.525], [1.159, 4.77, 16.418], [9.01, 10.132, 16.712], [1.164, 9.556, 19.557], [1.167, 10.411, 22.564], [4.548, 5.344, 20.345], [9.922, 8.007, 24.574], [10.351, 6.104, 17.065], [4.672, 9.155, 24.149], [1.167, 2.434, 22.757], [2.504, 7.993, 19.295], [8.758, 6.423, 15.82], [9.518, 4.608, 18.015], [6.873, 7.934, 17.598], [6.42, 6.569, 23.052], [4.669, 2.436, 22.759], [9.918, 6.57, 23.05], [6.419, 10.445, 24.527], [2.92, 10.448, 24.517], [6.274, 6.634, 20.71], [2.917, 2.758, 24.572], [9.789, 2.523, 16.075], [5.813, 7.977, 19.267], [2.408, 2.552, 17.357], [9.919, 2.757, 24.576], [4.823, 1.278, 18.569], [5.664, 4.061, 19.341], [10.148, 7.555, 12.762], [8.159, 3.922, 20.366], [3.301, 6.363, 15.871], [6.732, 0.068, 13.683], [1.036, 7.744, 15.058], [2.788, 2.181, 14.628], [6.332, 8.607, 14.874], [8.148, 9.192, 11.73], [9.899, 8.068, 17.557], [7.409, 1.21, 18.029], [2.377, 8.595, 17.422], [9.112, 8.882, 20.433], [3.232, 8.982, 10.843], [7.174, 4.166, 15.059], [7.658, 0.014, 10.255], [4.945, 3.61, 16.462]]}, "structure_after_r2SCAN": {"cell_angstrom": [10.5, 10.5, 30.0], "elements": "Si Si Si O O O O O Si O O O O O O O O O Si O Si O O O Si O O O O O Si O Si O O Si Si O Si Si Si O O O Si O O O Si O O Si O Si Si O O O O O O O O Si O O O Si Si O Si Si Hf O O Hf Hf O Hf O O O O O O Hf O Hf O Hf Hf O O Hf Hf O O O O Hf O O Hf O O O O Hf Hf Hf O Hf O O O O O Hf O O O O O Hf O Hf Hf O Hf O O O Hf O Hf O O O O O Hf O O O O O Ra Ra Y O Ra O O O Ra O Ra O Ra Y O", "tags": "10100011001001011011010010101011010110001111011001101101000110010101100012212221222112122222121212221112112111221111212111212122111122222121112111111111111111111", "positions_angstrom": [[4.756, 8.776, 11.239], [5.356, 6.507, 6.04], [5.163, 2.616, 9.157], [4.18, 5.397, 5.879], [1.628, 4.806, 5.808], [1.114, 8.47, 7.974], [4.96, 4.249, 9.169], [8.766, 9.459, 14.04], [8.049, 5.33, 6.252], [6.78, 2.412, 8.705], [10.114, 1.31, 12.995], [6.089, 2.103, 6.188], [2.906, 4.525, 8.104], [7.596, 7.285, 12.96], [0.042, 10.028, 6.176], [9.288, 3.509, 11.858], [5.063, 7.988, 12.583], [6.75, 5.894, 5.447], [3.613, 5.352, 9.259], [5.115, 1.626, 13.274], [1.043, 8.726, 6.382], [5.548, 8.132, 9.929], [2.514, 9.02, 5.823], [9.442, 9.755, 8.508], [0.529, 1.675, 9.688], [4.476, 9.098, 7.726], [5.501, 10.275, 11.395], [7.927, 3.803, 6.761], [1.538, 9.325, 12.851], [8.487, 1.21, 6.957], [10.195, 4.297, 10.769], [1.664, 0.81, 10.348], [0.017, 8.71, 9.132], [0.665, 5.394, 11.366], [3.513, 2.834, 6.167], [1.978, 9.946, 11.362], [9.147, 1.902, 11.902], [0.571, 7.324, 5.722], [4.574, 1.642, 6.54], [4.758, 7.742, 8.56], [8.801, 8.369, 12.795], [9.533, 1.324, 10.358], [4.835, 2.109, 10.629], [7.63, 1.353, 11.917], [0.358, 5.767, 6.161], [0.652, 3.253, 9.952], [0.722, 9.132, 10.48], [5.62, 6.753, 7.623], [9.351, 6.058, 8.687], [3.192, 5.387, 10.773], [9.076, 4.911, 9.76], [4.083, 9.208, 6.146], [5.727, 6.162, 14.425], [2.155, 5.362, 12.078], [9.804, 0.37, 7.38], [9.589, 7.438, 9.429], [4.896, 7.964, 5.421], [0.142, 5.61, 7.782], [4.504, 1.344, 8.144], [3.076, 0.569, 12.179], [2.446, 4.136, 12.996], [0.369, 1.413, 8.084], [4.37, 0.25, 5.722], [6.174, 7.497, 13.722], [9.456, 5.36, 5.426], [2.239, 6.805, 12.825], [3.315, 7.041, 8.727], [1.127, 7.851, 13.432], [4.524, 1.129, 11.886], [8.207, 6.273, 7.573], [3.06, 4.377, 6.48], [7.349, 2.369, 7.169], [0.5, 3.513, 17.401], [10.088, 5.635, 24.378], [6.591, 8.442, 24.434], [4.174, 3.343, 18.268], [1.341, 9.593, 24.003], [10.09, 10.885, 24.379], [8.338, 4.342, 24.007], [4.415, 7.066, 18.617], [1.34, 8.123, 22.612], [1.338, 5.599, 22.42], [3.088, 5.635, 24.374], [1.399, 6.754, 18.551], [1.05, 0.484, 15.552], [3.09, 1.76, 22.904], [7.688, 1.624, 15.005], [8.341, 9.592, 24.007], [6.586, 3.192, 24.434], [6.588, 1.756, 22.909], [1.339, 4.343, 24.002], [8.337, 2.872, 22.621], [0.587, 3.813, 19.563], [3.09, 7.009, 22.904], [1.314, 5.616, 20.237], [4.848, 10.848, 22.421], [6.8, 10.048, 19.691], [3.09, 8.445, 24.429], [4.845, 5.6, 22.422], [4.84, 4.343, 24.004], [2.93, 6.957, 20.769], [4.299, 9.422, 19.666], [1.269, 1.705, 19.816], [8.34, 8.122, 22.618], [0.041, 1.425, 18.117], [3.159, 4.579, 19.683], [8.338, 5.596, 22.424], [5.026, 0.765, 20.296], [0.704, 10.073, 17.262], [8.304, 8.549, 16.076], [4.842, 8.124, 22.616], [10.087, 1.757, 22.907], [6.53, 1.922, 20.819], [10.095, 1.596, 20.794], [3.168, 1.661, 20.674], [10.179, 6.675, 20.772], [8.338, 10.847, 22.424], [9.732, 1.122, 14.973], [6.589, 5.633, 24.381], [1.458, 4.945, 16.384], [9.099, 10.402, 16.507], [1.397, 10.043, 19.324], [1.338, 10.848, 22.42], [4.686, 5.738, 20.229], [10.092, 8.445, 24.43], [10.647, 6.517, 16.724], [4.843, 9.593, 24.005], [1.337, 2.872, 22.613], [2.668, 8.386, 19.064], [8.92, 6.756, 15.627], [9.582, 4.985, 17.602], [6.985, 8.247, 17.476], [6.591, 7.007, 22.908], [4.84, 2.874, 22.615], [10.088, 7.008, 22.906], [6.59, 10.883, 24.383], [3.091, 10.886, 24.373], [6.424, 6.999, 20.59], [3.087, 3.195, 24.428], [10.037, 2.893, 15.723], [5.982, 8.34, 19.162], [2.308, 2.567, 17.922], [10.09, 3.195, 24.432], [5.056, 1.584, 18.443], [5.743, 4.424, 19.21], [10.163, 7.547, 12.774], [8.328, 4.42, 20.207], [3.618, 6.546, 15.926], [6.755, 0.297, 13.768], [1.069, 7.586, 15.027], [2.896, 2.443, 14.799], [6.366, 8.77, 14.751], [8.391, 9.175, 11.443], [10.006, 8.36, 17.426], [7.683, 1.487, 18.168], [2.417, 8.929, 17.203], [9.389, 9.381, 20.405], [3.25, 9.002, 10.787], [7.44, 4.45, 15.442], [7.597, 0.012, 10.21], [4.625, 3.914, 16.484]]}, "run_times": ["melt and quench of 2 cells with the learned potential PET-MAD, 64 runs (161 atoms): 4,298 to 8,013 s each on 4 vCPUs (AMD EPYC).", "r²SCAN relaxation, 128 runs (161 atoms): 317 to 2,439 s each on 16 vCPUs (AMD EPYC, Intel Xeon).", "HSE06 single point, 4 runs (161 atoms): 705 to 939 s each on 16 vCPUs (AMD EPYC, Intel Xeon)."]}